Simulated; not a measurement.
{"formula": "ZrNiSn", "space_group": "F-43m", "property": "Pockels effect", "method": {"name": "r²SCAN perturbation theory for χ⁽²⁾, the Raman tensors, the Born charges and the vibrations at Γ, in a clamped cell at 0 K and at low optical frequency", "program": "The DFT code, with our own scripts for combining those by Veithen, Gonze and Ghosez's formula", "known_error": "In our tests on three crystals whose gaps in r²SCAN are under 1.5 eV, CdSe's r was 0.9 times the measured one, GaAs's 1.4 times, and CuCl's had the wrong sign."}, "notes": ["r is in Voigt's notation, with x, y and z along a, b and c. Symmetry gives the entries that aren't listed, and all change sign in the inverted crystal.", "Each largest value is over all polarisations of the light and directions of the field. The field's sense, which isn't given, is the one that makes r positive, and its parts' signs follow that.", "A field E changes the refractive index n by −n³rE/2.", "A direction in square brackets is a lattice vector's.", "The values leave out spin–orbit coupling.", "The remaining notes are on the crystal's structure and ground state.", "In an intermetallic compound, boride, carbide or silicide of a transition metal, the gap in r²SCAN can be too wide as well as too narrow."], "caution": "The crystal's structure or ground state is in some doubt; see the notes after the results.", "structure": {"cell": {"a": 6.114}, "sites": [["Zr", "4a", 0, 0, 0], ["Ni", "4c", 0.25, 0.25, 0.25], ["Sn", "4b", 0.5, 0.5, 0.5]], "relaxed_in": "r²SCAN", "starting_structure": "a calculated one from the Materials Project"}, "values": {"largest_r_pm_per_V": 1.68, "largest_n3r_pm_per_V": 143, "largest_n3r_over_the_permittivity_along_the_field_pm_per_V": 5.79, "of_the_largest_r": {"light_polarised": "along [111]", "field": "along [111]", "electrons_part_pm_per_V": 2.3, "ions_part_pm_per_V": -0.62, "clamped_permittivity_along_the_field": 24.7, "vibrations_that_give_most": [{"frequency_cm-1": 226, "part_pm_per_V": -0.66, "kinetic_energy": "68% on Ni and 31% on Zr"}]}, "r_pm_per_V": {"r41": 1.46}, "electrons_parts_pm_per_V": {"r41": 1.99}, "ions_parts_pm_per_V": {"r41": -0.54}, "refractive_index": 4.397}, "ground_state": {"method": "r²SCAN", "program": "dft", "energy_above_hull_meV_per_atom": 0, "magnetic_order": "none"}, "notes_on_the_results": {"notes": ["The electrons' response keeps r²SCAN's own gap, which is about 0.6 eV on its k-mesh, though a mesh can miss the band edges. The cell is clamped, as above its acoustic resonances, so the part that a piezoelectric strain adds is left out.", "The product n³r is largest for about the same light and field as r.", "The ratio of n³r to the clamped permittivity along the field is largest for about the same light and field as r.", "The remaining notes are on the crystal's structure and ground state.", "Learned potentials relaxed some other structures of this formula and put them higher, and DFT didn't calculate them, so one may still be lower."]}, "run_times": {"this_property": ["r²SCAN DFPT Raman tensors and χ⁽²⁾ with their ground state (3 atoms, 6×6×6 k-mesh, 8×8×8 k-mesh for the density and further k-points of its own for the field's response): 35 s on 16 vCPUs (AMD EPYC).", "r²SCAN DFPT Γ-point phonons, permittivity and Born charges with their ground state (3 atoms, 7×7×7 k-mesh, further k-points of its own for the field's response): 17 s on 4 vCPUs (Intel Xeon Platinum 8488C).", "Together these used 10 vCPU-minutes."]}}